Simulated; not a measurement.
{"formula": "ZrO2", "space_group": "C2/m", "property": "orbital make-up of the electronic states", "method": {"name": "r²SCAN, with Löwdin's projections of the states", "program": "our DFT code", "known_error": "In our tests on 61 crystals, our DFT code and VASP agreed within 0.05 eV on a centre and 1 point on a share nine times in ten, but another choice of orbitals often changes a share by 10 to 60% of itself, and typically moves a centre by 0.1 eV, or by 0.3 for an early metal's d and 0.7 for a metal's p."}, "notes": ["Our DFT code projects the states on free atoms' orbitals, made orthogonal by Löwdin's method, and our own script averages over energy, so counts and shares are approximate.", "A shell's centre is the mean energy of the middle 80% of its filled states, over all its element's atoms, and its marks are the means around their 10% and 90% points. Its count includes its share of the bonds, so a formally empty shell has one too.", "What a shell has below the lowest energy that is counted, as in the 2s bands of N, O and F, is left out, so its count can be short.", "Energies are from the valence-band top, and states are counted down to −12 eV. A shell may have gaps between its marks, so its centre is a mean and needn't be a level. Weight in a distant band can pull a mark far out, and the centre too.", "The shares of the highest filled and the lowest empty state are means over any states that are degenerate with them. Those within 0.3 eV can differ, since a flatter band nearby can outweigh that state.", "The rest of the states lies in shells that aren't named, such as most elements' outer s, or in no orbital, as between the atoms. Most metals' empty p shells aren't projected on, so their neighbours' counts and shares take in part of that weight.", "The remaining notes are on the crystal's structure and ground state.", "The gap in r²SCAN is typically 20 to 30% too narrow, by our tests."], "values": {"filled_shells": {"Zr 4d": {"electrons_per_atom": 1.7, "centre_eV": -2.82, "lower_mark_eV": -3.8, "upper_mark_eV": -1.3}, "O 2p": {"electrons_per_atom": 4.9, "centre_eV": -1.84, "lower_mark_eV": -3.6, "upper_mark_eV": -0.4}}, "shares_within_0.3_eV_of_the_valence_band_top_percent": {"O 2p": 96, "Zr 4d": 2, "the rest": 2}, "shares_within_0.3_eV_of_the_conduction_band_bottom_percent": {"Zr 4d": 89, "O 2p": 9, "the rest": 2}, "shares_of_the_highest_filled_state_percent": {"O 2p": 98, "the rest": 2}, "shares_of_the_lowest_empty_state_percent": {"Zr 4d": 89, "O 2p": 9, "the rest": 2}}, "structure": {"cell": {"a": 6.146, "b": 8.927, "c": 5.739, "beta": 121.58}, "sites": [["Zr", "2a", 0, 0, 0], ["Zr", "4h", 0, 0.1827, 0.5], ["O", "4i", 0.1734, 0, 0.7692], ["O", "8j", 0.2039, 0.1705, 0.2866]], "relaxed_in": "r²SCAN", "starting_structure": "a calculated one from the Alexandria database"}, "ground_state": {"method": "r²SCAN", "program": "our DFT code", "energy_above_hull_meV_per_atom": 128, "magnetic_order": "none"}, "notes_on_the_results": {"notes": ["The remaining notes are on the crystal's structure and ground state.", "The crystal lies 128 meV per atom above another structure of this formula, a measured one (COD 2300296) in space group P2_1/c."]}, "run_times": {"this_property": ["Our DFT code, r²SCAN single point with density of states (9 atoms, 180 k-points, 12×12×12 k-mesh for the density of states): 14 s on 16 vCPUs (Intel Xeon)."]}}